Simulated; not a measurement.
{"formula": "Mn4Ni2GeSi", "space_group": "P-4m2", "property": "orbital make-up of the electronic states", "method": {"name": "r²SCAN, with Löwdin's projections of the states", "program": "our DFT code", "known_error": "In our tests on 61 crystals, our DFT code and VASP agreed within 0.05 eV on a centre and 1 point on a share nine times in ten, but another choice of orbitals often changes a share by 10 to 60% of itself, and typically moves a centre by 0.1 eV, or by 0.3 for an early metal's d and 0.7 for a metal's p."}, "notes": ["Our DFT code projects the states on free atoms' orbitals, made orthogonal by Löwdin's method, and our own script averages over energy, so counts and shares are approximate.", "A shell's centre is the mean energy of the middle 80% of its filled states, over all its element's atoms, and its marks are the means around their 10% and 90% points. Its count includes its share of the bonds, so a formally empty shell has one too.", "Energies are from the Fermi level, and states are counted down to −12 eV, or −17 for Ge 4s, Ge 4p and Si 3p. A shell may have gaps between its marks, so its centre is a mean and needn't be a level. Weight in a distant band can pull a mark far out, and the centre too.", "Densities of states are of both spins, and are converged to about 5%, except beside narrow peaks and in dips. Those at the Fermi level are averaged over about 0.1 eV, so beside a steep edge they take in its tail.", "The rest of the states lies in shells that aren't named, such as most elements' outer s, or in no orbital, as between the atoms. Most metals' empty p shells aren't projected on, so their neighbours' counts and shares take in part of that weight.", "The remaining notes are on the crystal's structure and ground state.", "r²SCAN can give a metal moments that are too large, or that the real one lacks, and can choose the wrong order.", "r²SCAN's large moments on Mn made several metals' volumes over 5% too large in our tests."], "caution": "The crystal's structure or ground state is in some doubt; see the notes after the results.", "values": {"filled_shells": {"Mn 3d": {"electrons_per_atom": 5.7, "centre_eV": -3.3, "lower_mark_eV": -5.1, "upper_mark_eV": -1.1}, "Ni 3d": {"electrons_per_atom": 8.9, "centre_eV": -2.31, "lower_mark_eV": -4.1, "upper_mark_eV": -1.0}, "Ge 4s": {"electrons_per_atom": 1.5, "centre_eV": -9.96, "lower_mark_eV": -11.4, "upper_mark_eV": -4.3}, "Ge 4p": {"electrons_per_atom": 3.5, "centre_eV": -4.37, "lower_mark_eV": -6.7, "upper_mark_eV": -1.1}, "Si 3p": {"electrons_per_atom": 3.4, "centre_eV": -4.56, "lower_mark_eV": -6.8, "upper_mark_eV": -1.2}}, "states_at_the_fermi_level_per_eV_per_atom": 0.44, "mean_states_per_eV_per_atom_in_ranges_from_the_fermi_level": {"−1.5 to 0 eV": 0.61, "−0.3 to 0 eV": 0.49, "0 to 0.3 eV": 0.42, "0 to 1.5 eV": 0.83}, "shares_at_the_fermi_level_percent": {"Mn 3d": 52, "Ni 3d": 27, "Si 3p": 8, "Ge 4p": 4, "the rest": 8}, "states_at_the_fermi_level_per_eV_per_atom_of_its_element": {"Mn 3d": 0.45, "Ni 3d": 0.48, "Ge 4s": 0.017, "Ge 4p": 0.15, "Si 3p": 0.27}}, "structure": {"cell": {"a": 3.844, "c": 6.762}, "sites": [["Mn", "1a", 0, 0, 0], ["Mn", "1c", 0.5, 0.5, 0.5], ["Mn", "2g", 0, 0.5, 0.2556], ["Ni", "2g", 0, 0.5, 0.7382], ["Ge", "1b", 0.5, 0.5, 0], ["Si", "1d", 0, 0, 0.5]], "relaxed_in": "r²SCAN", "starting_structure": "a calculated one from the Open Quantum Materials Database"}, "ground_state": {"method": "r²SCAN", "program": "our DFT code", "energy_above_hull_meV_per_atom": 104, "magnetic_order": "ferrimagnetic"}, "notes_on_the_results": {"notes": ["Within 1.5 eV of the Fermi level the density of states, per eV and atom and averaged over about 0.1 eV, is highest (1.35) at +1.15 eV. Within 1.5 eV of the Fermi level it is lowest (0.39) at +0.25 eV.", "The remaining notes are on the crystal's structure and ground state.", "The crystal's relaxation moved far from the starting structure."]}, "run_times": {"this_property": ["Our DFT code, r²SCAN single point with density of states (8 atoms, 486 k-points, 2,890-point k-mesh for the density of states, spin-polarised): 68 s on 16 vCPUs (Intel Xeon)."]}}